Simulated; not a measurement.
{"formula": "PdAuBi2", "space_group": "P-3m1", "property": "plasma frequency and Fermi velocity", "method": {"name": "r²SCAN", "program": "The DFT code and BoltzTraP2 26.3.1", "known_error": "In our tests on 28 metals, its plasma frequencies missed the measured ones by 13% in the median and were mostly too high, most of all in the magnets Fe and FeSn, at 1.7 and 2.6 times the measured."}, "notes": ["BoltzTraP2 interpolated the bands from 1661 irreducible k-points. The sums over the Fermi surface are at 300 K, without spin–orbit coupling. The plasma frequency is Drude's, unscreened. All electrons are taken to have one mean free path λ, which isn't calculated. Correlations that make electrons heavier are left out."], "structure": {"cell": {"a": 4.452, "c": 5.634}, "sites": [["Pd", "1a", 0, 0, 0], ["Au", "1b", 0, 0, 0.5], ["Bi", "2d", "1/3", "2/3", 0.225]], "relaxed_in": "r²SCAN", "starting_structure": "a calculated one from the Open Quantum Materials Database"}, "values": {"plasma_frequency_eV": 6.18, "rms_fermi_velocity_1e5_m_per_s": 9.41, "resistivity_times_mean_free_path_1e-16_ohm_m2": 12.7, "lowest_plasma_frequency_eV": 5.14, "highest_plasma_frequency_eV": 6.64, "resistivity_times_mean_free_path_along_best_axis_1e-16_ohm_m2": 11.3, "resistivity_times_mean_free_path_along_worst_axis_1e-16_ohm_m2": 17.0}, "ground_state": {"method": "r²SCAN", "program": "dft", "energy_above_hull_meV_per_atom": 0, "magnetic_order": "none"}, "notes_on_the_results": {"notes": ["The plasma frequency is 6.64 eV in the ab plane and 5.14 along c, with a root mean square of 6.18. On their own k-mesh, these sums have 0.40 states per eV and atom at the Fermi level.", "The resistivity times λ is 11.3 × 10⁻¹⁶ Ω m² in the ab plane and 17.0 along c, with a harmonic mean of 12.7."]}, "run_times": {"this_property": ["r²SCAN single point with band energies, 5 runs (4 atoms, 525 k-points): from 12 s (bands at 98 k-points) to 20 s (bands at 320 k-points) on 4 vCPUs (AMD EPYC), summing to 86 s.", "r²SCAN single point with band energies, 2 runs (4 atoms, 525 k-points): 9 s (bands at 606 k-points) and 15 s (bands at 1,661 k-points) on 16 vCPUs (AMD EPYC).", "BoltzTraP2, band interpolation and Boltzmann transport, 4 runs (4 atoms, 6 bands): from 12 s (231 irreducible k-points) to 24 s (1,661 irreducible k-points) on 4 vCPUs (Intel Xeon), summing to 63 s.", "Together these used 16 vCPU-minutes."]}}